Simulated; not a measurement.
{"formula": "Bi3MnO6", "space_group": "Cmc2_1", "property": "magnetic ordering temperature, exchange couplings and magnons", "method": {"name": "r²SCAN+U (U = 1.7 eV on Mn) fit to collinear orders' energies, with a classical Monte Carlo", "program": "The DFT code and UppASD 6.0.2", "known_error": "On oxides and fluorides with a U it was mostly too low, and came within a quarter of the measured ordering temperature for 7 of 9 in our first test but only 1 of 11 in a second, where it gave 0.1 to 2 times the measured one, and it was far too high for a ferromagnetic iodide."}, "notes": ["These values belong to the calculated collinear order, which may well not be the real one, and another order would have others.", "The couplings are from the energies of collinear orders, with the relaxed crystal held. 13 runs were made, in cells of up to 40 atoms. The k-meshes have 32 to 72 points.", "The Curie–Weiss temperature is much rougher than an ordering temperature, and can have the wrong sign where couplings compete.", "A coupling's neighbours are the number of such pairs that an atom of its first site has, on average.", "With the same couplings, quantum spins S would have mean-field and Curie–Weiss temperatures (S + 1)/S times as large as these classical ones.", "With a U the couplings and magnons may still be too strong. Classical spins order too low, which can hide that in the temperature.", "The values leave out spin–orbit coupling.", "The remaining notes are on the crystal's structure and ground state.", "In our tests on oxides, the gap in r²SCAN with a U missed measured ones by 0.5 eV on average, and was about as often too wide as too narrow.", "r²SCAN+U can choose the wrong magnetic order, or give one to a crystal that really has none."], "caution": "The crystal's structure or ground state is in some doubt; see the notes after the results.", "structure": {"cell": {"a": 9.626, "b": 11.362, "c": 5.462}, "sites": [["Bi", "4a", 0, 0.101, 0], ["Bi", "8b", 0.2073, 0.3711, 0.017], ["Mn", "4a", 0, 0.3746, 0.5066], ["O", "4a", 0, 0.2842, 0.7898], ["O", "4a", 0, 0.4724, 0.2079], ["O", "8b", 0.1408, 0.0238, 0.7382], ["O", "8b", 0.1666, 0.2852, 0.367]], "relaxed_in": "r²SCAN+U (U = 1.7 eV on Mn)", "starting_structure": "a calculated one from the Alexandria database"}, "values": {"curie_temperature_K": 15, "mean_field_temperature_K": 30, "curie_weiss_temperature_K": 30, "model_keeps_the_order": true, "magnon_bandwidth_meV": 7.2, "spin_wave_stiffness_meV_Å2": 9.6, "exchange_stiffness_pJ_per_m": 0.1, "mean_spins_with_what_they_induce_μB": {"Mn": 4.0}, "chief_couplings": [{"pair": "Mn–Mn", "distance_Å": 3.95, "neighbours": 2, "J_meV": 3.19}, {"pair": "Mn–Mn", "distance_Å": 5.46, "neighbours": 2, "J_meV": 0.1}, {"pair": "Mn–Mn", "distance_Å": 6.22, "neighbours": 4, "J_meV": 0.09}, {"pair": "Mn–Mn", "distance_Å": 7.45, "neighbours": 4, "J_meV": 0.21}]}, "ground_state": {"method": "r²SCAN+U", "program": "dft", "energy_above_hull_meV_per_atom": 75, "magnetic_order": "ferromagnetic", "kind_of_order_is_decided_in_this_method": false}, "notes_on_the_results": {"notes": ["They are fitted to E = −Σ J e·e over pairs of unit vectors, so a positive J favours parallel spins. There are 4 couplings, out to 7.4 Å, which take in those of longer bonds. The fit misses the energies by 0.03 meV per spin, where those energies span 7.2 meV per spin.", "All of one atom's couplings add up to: Mn +7.75 meV.", "In the model this order is stable against every small turn, so no spiral, canting or other order lies lower.", "The magnons are from linear spin-wave theory without anisotropy. Their stiffness is the geometric mean of three principal values that run from 6.8 to 14 meV Å².", "The remaining notes are on the crystal's structure and ground state.", "The magnetic order is undecided, since the lowest states are too close to rank with confidence.", "The gap depends on the order: in r²SCAN+U and on the same k-points, another state, with opposed spins and no net moment, has a gap that is 0.18 eV wider."]}, "run_times": {"this_property": ["r²SCAN+U single point, 12 runs (spin-polarised): from 19 s (20 atoms, 72 k-points) to 44 s (40 atoms, 32 k-points) on 16 vCPUs (AMD EPYC), summing to 6.4 min.", "r²SCAN+U single point (20 atoms, 72 k-points, spin-polarised): 54 s on 4 vCPUs (AMD EPYC).", "UppASD, classical Heisenberg Monte Carlo temperature scan with the model's ground state and spin waves (2 spins and 12 couplings per cell, supercells of some thousands of spins): 15 s on 16 vCPUs (Intel Xeon).", "Together these used 1.8 vCPU-hours."]}}